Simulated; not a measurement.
{"formula": "TiMnGa5", "space_group": "P4/mmm", "property": "altermagnetism and spin splitting", "method": {"name": "r²SCAN", "program": "dft", "known_error": "Its classing of a given order agreed with a second analysis for all 137 antiferromagnets in our tests, so it is as sure as the calculated order and structure."}, "notes": ["The remaining notes are on the crystal's structure and ground state.", "r²SCAN can give a metal moments that are too large, or that the real one lacks, and can choose the wrong order."], "caution": "The crystal's structure or ground state is in some doubt; see the notes after the results.", "values": {"is_altermagnet": false, "largest_spin_moment_within_a_sphere_μB": 2.73}, "structure": {"cell": {"a": 3.977, "c": 6.928}, "sites": [["Ti", "1a", 0, 0, 0], ["Mn", "1b", 0, 0, 0.5], ["Ga", "1c", 0.5, 0.5, 0], ["Ga", "4i", 0, 0.5, 0.2848]], "relaxed_in": "r²SCAN", "starting_structure": "a calculated one from the Alexandria database"}, "ground_state": {"method": "r²SCAN", "program": "dft", "energy_above_hull_meV_per_atom": 63, "magnetic_order": "antiferromagnetic", "kind_of_order_is_decided_in_this_method": false}, "notes_on_the_results": {"notes": ["In the calculated order, spins are parallel out to 5.62 Å, and opposed in all of the Mn–Mn pairs at 6.93 Å and in none at 7.95 Å. The real crystal's pattern can be another.", "It isn't an altermagnet, since a translation takes one spin's atoms to the other's, which makes the two spins' bands the same at every k-point. None of the orders that were searched is one.", "The remaining notes are on the crystal's structure and ground state.", "The magnetic order is undecided, since the lowest states are too close to rank with confidence."]}}